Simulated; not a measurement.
{"material": "amorphous Sc₀.₇Be₀.₃O₀.₈₂N₀.₃₅ on GaN", "family": "amorphous insulators on GaN and silicon carbide", "design": {"channel": "GaN", "host": "Sc", "guest": "Be", "share": 0.3, "nitrogen": 0.3}, "what": "one cell of amorphous Sc₀.₇Be₀.₃O₀.₈₂N₀.₃₅", "formula": "Be17Sc40N20O47", "method": "Quenched from the melt with the learned potential PET-MAD, which also gave the vibrations, and relaxed with its cell in r²SCAN (our DFT code). The gap with vibrations is from one snapshot, so its difference from the gap at rest is noisy. A gap is at Γ. It passes over one filled level for every 20 anions, and up to as many empty ones that are spread over fewer than ten atoms. The optical permittivity is from r²SCAN in VASP.", "check_against_measurements": {"summary": "Barriers for holes were compared with 18 photoemission values from three groups, mostly of simple oxides on GaN. A change of insulator within one group's values was 0.63 eV off, against 1.03 eV for predicting no change, but among the metal oxides alone it was hardly better than predicting no change. Barriers for electrons failed the same check (1.6 eV off, no better than no change), and oxynitrides, the interface's own dipole and the other properties are unchecked.", "properties": {"barrier for holes": {"bar": "missed, with an error in a change of 0.63 eV, where 0.5 was allowed and predicting no change gives 1.03", "least_change_taken_as_resolved": "0.65 eV"}}, "failed": {"barrier for electrons": "an error in a change of 1.63 eV, against a bar of 0.50 and 1.60 for predicting no change"}}, "known_limit": "Against 12 measured cases on GaN and SiC, ten of this method's conduction edges were within about 0.8 eV, as often high as low. MgO's was about 3 eV too low, and that of an oxide of Al and Ti 1.5 eV too high. So a change in the barrier for electrons between insulators was no better than predicting none.", "caveats": ["By our own rule, a cell is partly crystallised if its cations' strongest Bragg peak is over half a perfect crystal's. Glassy ones have 0.15 to 0.4 of it, and some lie between.", "The hybrid's gaps of these glasses can miss those of real films by about 2 eV either way. Silica's is 9.9 eV against a measured 8.9 (Afanas'ev and Stesmans, 2000), and MgO's barriers on GaN are 2.3 eV for holes and 0.1 for electrons, against a measured 1.2 and 2.8 (Supardan and colleagues, 2019)."], "quench_ps": 14.7, "partly_crystallised": false, "gap_ev": {"r2scan": 3.326, "hse06": 4.22, "dielectric_dependent_pbe0": 4.723, "dielectric_dependent_pbe0_with_vibrations": 4.614}, "cations": {"Be": {"anions_around": 3.353, "median_bond_angstrom": 1.621}, "Sc": {"anions_around": 5.45, "median_bond_angstrom": 2.132}}, "largest_force_left_ev_angstrom": 0.047, "structure_from_learned_potential": {"lattice_angstrom": [[11.387, 0.0, 0.0], [0.0, 11.387, 0.0], [0.0, 0.0, 11.387]], "sites_fractional": [["O", 0.1664, 0.1464, 0.0482], ["Sc", 0.9657, 0.9089, 0.2303], ["O", 0.8078, 0.5893, 0.342], ["N", 0.6007, 0.9584, 0.7175], ["Be", 0.2832, 0.3719, 0.3488], ["O", 0.8639, 0.3331, 0.6734], ["Sc", 0.5155, 0.8072, 0.0959], ["O", 0.7526, 0.5162, 0.5994], ["Be", 0.8392, 0.0195, 0.5717], ["O", 0.0746, 0.4313, 0.6914], ["O", 0.0824, 0.771, 0.1822], ["O", 0.8244, 0.7062, 0.007], ["Sc", 0.6433, 0.0613, 0.0331], ["N", 0.2466, 0.9876, 0.3182], ["Be", 0.462, 0.1747, 0.8977], ["O", 0.9494, 0.9912, 0.0709], ["Be", 0.8704, 0.0899, 0.8354], ["Be", 0.6263, 0.5014, 0.1289], ["Be", 0.484, 0.8808, 0.6993], ["Be", 0.2628, 0.5527, 0.5243], ["Sc", 0.674, 0.6619, 0.674], ["Sc", 0.6655, 0.3911, 0.687], ["Sc", 0.085, 0.7467, 0.5198], ["Sc", 0.9088, 0.435, 0.2859], ["Sc", 0.3368, 0.9653, 0.4721], ["Be", 0.063, 0.6457, 0.1269], ["Sc", 0.8405, 0.873, 0.9629], ["O", 0.7337, 0.4894, 0.0359], ["Be", 0.5553, 0.2439, 0.5489], ["O", 0.9469, 0.5722, 0.157], ["O", 0.0275, 0.8695, 0.4006], ["Sc", 0.7858, 0.6808, 0.1872], ["O", 0.1939, 0.0427, 0.5597], ["N", 0.7678, 0.1276, 0.9225], ["Sc", 0.228, 0.8516, 0.7768], ["O", 0.1796, 0.025, 0.7958], ["Sc", 0.8122, 0.7594, 0.446], ["Be", 0.6138, 0.9419, 0.565], ["O", 0.1324, 0.5775, 0.5191], ["N", 0.3616, 0.739, 0.1689], ["Sc", 0.41, 0.6182, 0.7568], ["O", 0.5167, 0.9175, 0.4693], ["Sc", 0.9071, 0.5409, 0.9819], ["Sc", 0.4412, 0.5815, 0.2172], ["N", 0.5907, 0.5348, 0.7949], ["O", 0.903, 0.3683, 0.9343], ["O", 0.3606, 0.9261, 0.6774], ["N", 0.9216, 0.6959, 0.5767], ["O", 0.6511, 0.6915, 0.4942], ["O", 0.3772, 0.6018, 0.579], ["N", 0.6084, 0.6604, 0.1479], ["Be", 0.6495, 0.8734, 0.8306], ["Sc", 0.3829, 0.3455, 0.6254], ["O", 0.4867, 0.5804, 0.3885], ["O", 0.5109, 0.75, 0.6726], ["N", 0.2524, 0.6798, 0.8139], ["O", 0.9972, 0.1358, 0.837], ["Sc", 0.9386, 0.7565, 0.7486], ["N", 0.1411, 0.5776, 0.0224], ["Sc", 0.303, 0.1032, 0.6927], ["N", 0.0302, 0.1189, 0.2712], ["Sc", 0.1014, 0.9978, 0.9565], ["Sc", 0.1398, 0.3651, 0.5328], ["Sc", 0.8533, 0.258, 0.5094], ["O", 0.5532, 0.9744, 0.1815], ["Sc", 0.0849, 0.0376, 0.4213], ["Sc", 0.6275, 0.6258, 0.9522], ["N", 0.8011, 0.8439, 0.2676], ["Be", 0.7493, 0.9097, 0.6849], ["O", 0.9625, 0.59, 0.8087], ["O", 0.5084, 0.4825, 0.0477], ["N", 0.3327, 0.4439, 0.7797], ["O", 0.4696, 0.7188, 0.9398], ["N", 0.5708, 0.2635, 0.8382], ["O", 0.5957, 0.4261, 0.2449], ["O", 0.6531, 0.8915, 0.9671], ["Sc", 0.1574, 0.5317, 0.8328], ["O", 0.6194, 0.2315, 0.1031], ["Sc", 0.4507, 0.3284, 0.1554], ["Sc", 0.6668, 0.9586, 0.3379], ["Sc", 0.671, 0.1257, 0.7524], ["Sc", 0.6961, 0.2652, 0.2613], ["O", 0.1543, 0.3333, 0.8955], ["N", 0.8387, 0.0204, 0.715], ["O", 0.7156, 0.1173, 0.3432], ["Be", 0.067, 0.2714, 0.3224], ["Sc", 0.6624, 0.51, 0.4233], ["O", 0.2953, 0.7918, 0.446], ["Be", 0.2514, 0.3199, 0.795], ["O", 0.2019, 0.2573, 0.3628], ["N", 0.7474, 0.9227, 0.523], ["Be", 0.2452, 0.232, 0.961], ["O", 0.335, 0.199, 0.8471], ["O", 0.2194, 0.2619, 0.6657], ["O", 0.2242, 0.8739, 0.9614], ["Be", 0.4383, 0.4893, 0.4819], ["Sc", 0.2774, 0.7132, 0.9978], ["O", 0.6796, 0.214, 0.5961], ["Sc", 0.9807, 0.1887, 0.1211], ["O", 0.4728, 0.0813, 0.9975], ["N", 0.9925, 0.3515, 0.4283], ["Sc", 0.1971, 0.4199, 0.0988], ["O", 0.8378, 0.2958, 0.1634], ["O", 0.3362, 0.322, 0.0223], ["Sc", 0.9347, 0.5186, 0.6221], ["O", 0.9481, 0.0947, 0.532], ["Sc", 0.2366, 0.8151, 0.2728], ["Sc", 0.4701, 0.7287, 0.4924], ["Sc", 0.035, 0.0239, 0.6922], ["O", 0.7665, 0.3627, 0.3912], ["Sc", 0.9943, 0.3093, 0.8017], ["N", 0.3235, 0.4351, 0.2291], ["N", 0.3051, 0.4236, 0.4799], ["Sc", 0.2287, 0.1365, 0.2269], ["Be", 0.4597, 0.0701, 0.1382], ["O", 0.0855, 0.846, 0.6651], ["O", 0.4031, 0.1655, 0.2113], ["O", 0.0636, 0.3413, 0.1924], ["Sc", 0.467, 0.4034, 0.8926], ["O", 0.4398, 0.1751, 0.585], ["N", 0.7561, 0.79, 0.78], ["N", 0.5415, 0.3944, 0.5434], ["O", 0.9869, 0.8827, 0.8682], ["Sc", 0.7424, 0.3029, 0.9894]]}, "structure_after_r2scan": {"lattice_angstrom": [[11.662, 0.094, 0.151], [0.094, 11.166, 0.055], [0.151, 0.055, 11.345]], "sites_fractional": [["O", 0.134, 0.1497, 0.0444], ["Sc", 0.9739, 0.9062, 0.2304], ["O", 0.8018, 0.586, 0.3404], ["N", 0.5989, 0.9438, 0.7247], ["Be", 0.2855, 0.3768, 0.3488], ["O", 0.8672, 0.3342, 0.6631], ["Sc", 0.5165, 0.8222, 0.0871], ["O", 0.7563, 0.5226, 0.5816], ["Be", 0.8362, 0.0017, 0.5774], ["O", 0.0716, 0.4358, 0.6794], ["O", 0.0946, 0.7716, 0.1645], ["O", 0.8308, 0.7173, 0.013], ["Sc", 0.616, 0.104, 0.0001], ["N", 0.252, 0.9968, 0.2792], ["Be", 0.4156, 0.1533, 0.9255], ["O", 0.9448, 0.9959, 0.0715], ["Be", 0.8547, 0.1132, 0.822], ["Be", 0.6216, 0.5072, 0.121], ["Be", 0.4838, 0.8665, 0.7214], ["Be", 0.2629, 0.556, 0.5127], ["Sc", 0.6692, 0.6619, 0.6685], ["Sc", 0.6903, 0.3931, 0.6688], ["Sc", 0.0835, 0.7348, 0.514], ["Sc", 0.9038, 0.4327, 0.2872], ["Sc", 0.374, 0.0024, 0.4092], ["Be", 0.0559, 0.6441, 0.1368], ["Sc", 0.8366, 0.8886, 0.9595], ["O", 0.7373, 0.4981, 0.0378], ["Be", 0.5648, 0.2451, 0.5493], ["O", 0.9428, 0.5803, 0.1706], ["O", 0.0693, 0.8606, 0.383], ["Sc", 0.7805, 0.6852, 0.1872], ["O", 0.2474, 0.0494, 0.5232], ["N", 0.7574, 0.167, 0.9043], ["Sc", 0.2216, 0.8449, 0.7766], ["O", 0.1631, 0.0221, 0.7685], ["Sc", 0.8071, 0.7462, 0.4482], ["Be", 0.6144, 0.9303, 0.575], ["O", 0.1344, 0.5654, 0.488], ["N", 0.3598, 0.7416, 0.1452], ["Sc", 0.3991, 0.6122, 0.7485], ["O", 0.5294, 0.9263, 0.4725], ["Sc", 0.9257, 0.5491, 0.9911], ["Sc", 0.4417, 0.589, 0.2091], ["N", 0.6113, 0.5186, 0.7927], ["O", 0.9185, 0.3742, 0.946], ["O", 0.3648, 0.9193, 0.7174], ["N", 0.926, 0.6841, 0.5696], ["O", 0.6428, 0.6904, 0.4858], ["O", 0.3345, 0.6377, 0.5858], ["N", 0.6061, 0.6665, 0.1351], ["Be", 0.6276, 0.8596, 0.8542], ["Sc", 0.3909, 0.3424, 0.6247], ["O", 0.4767, 0.5837, 0.3874], ["O", 0.5086, 0.7379, 0.6699], ["N", 0.2613, 0.6745, 0.8402], ["O", 0.9847, 0.1411, 0.825], ["Sc", 0.9347, 0.7421, 0.7463], ["N", 0.1225, 0.5706, 0.0288], ["Sc", 0.3061, 0.0901, 0.6847], ["N", 0.0338, 0.1208, 0.2826], ["Sc", 0.0872, 0.0103, 0.9408], ["Sc", 0.1514, 0.3599, 0.5304], ["Sc", 0.8522, 0.2359, 0.4975], ["O", 0.5485, 0.9646, 0.2138], ["Sc", 0.1092, 0.0329, 0.4196], ["Sc", 0.664, 0.6442, 0.9371], ["N", 0.8142, 0.842, 0.2782], ["Be", 0.739, 0.901, 0.7036], ["O", 0.9846, 0.5961, 0.8291], ["O", 0.5043, 0.4671, 0.0479], ["N", 0.3503, 0.4312, 0.7847], ["O", 0.5353, 0.7674, 0.9102], ["N", 0.5315, 0.2139, 0.8664], ["O", 0.5979, 0.4339, 0.2462], ["O", 0.6665, 0.928, 0.9737], ["Sc", 0.157, 0.5297, 0.8418], ["O", 0.6214, 0.2391, 0.112], ["Sc", 0.4474, 0.3237, 0.1568], ["Sc", 0.6752, 0.9586, 0.3491], ["Sc", 0.649, 0.1196, 0.7487], ["Sc", 0.6896, 0.2658, 0.2717], ["O", 0.1542, 0.3415, 0.8902], ["N", 0.8236, 0.0178, 0.7207], ["O", 0.7293, 0.1219, 0.3653], ["Be", 0.0656, 0.2724, 0.3276], ["Sc", 0.6551, 0.5144, 0.4148], ["O", 0.3324, 0.8201, 0.4141], ["Be", 0.259, 0.3095, 0.7986], ["O", 0.1991, 0.2679, 0.3595], ["N", 0.747, 0.9068, 0.5331], ["Be", 0.2189, 0.2313, 0.9657], ["O", 0.3024, 0.1801, 0.8619], ["O", 0.2327, 0.2639, 0.6637], ["O", 0.2046, 0.8865, 0.953], ["Be", 0.4457, 0.467, 0.4549], ["Sc", 0.2334, 0.7257, 0.0181], ["O", 0.6848, 0.2165, 0.5992], ["Sc", 0.9771, 0.1825, 0.1319], ["O", 0.4406, 0.073, 0.0391], ["N", 0.9891, 0.352, 0.4387], ["Sc", 0.192, 0.4221, 0.1158], ["O", 0.8357, 0.2944, 0.1734], ["O", 0.3024, 0.2844, 0.0638], ["Sc", 0.9381, 0.4929, 0.5746], ["O", 0.9533, 0.0664, 0.5334], ["Sc", 0.2405, 0.8209, 0.2697], ["Sc", 0.4619, 0.7354, 0.4928], ["Sc", 0.0106, 0.0044, 0.6997], ["O", 0.7688, 0.3601, 0.3946], ["Sc", 0.9928, 0.3187, 0.7974], ["N", 0.3253, 0.4449, 0.2302], ["N", 0.3155, 0.4235, 0.4801], ["Sc", 0.2322, 0.1544, 0.2053], ["Be", 0.4619, 0.0637, 0.175], ["O", 0.0853, 0.8303, 0.6603], ["O", 0.4173, 0.167, 0.2584], ["O", 0.056, 0.3452, 0.2011], ["Sc", 0.4962, 0.3972, 0.8836], ["O", 0.4592, 0.1739, 0.598], ["N", 0.7523, 0.7719, 0.7922], ["N", 0.5465, 0.3936, 0.5305], ["O", 0.9787, 0.8879, 0.8541], ["Sc", 0.7649, 0.3184, 0.0093]]}, "run_times": ["r²SCAN and HSE06 on the channel's crystal in our DFT code (4 atoms): 11 s on 16 vCPUs (Intel Xeon).", "melt, quench and vibrations of the glass with PET-MAD, 6 runs (124 atoms): 1,016 to 3,190 s each on 4 vCPUs (AMD EPYC, Intel Xeon).", "r²SCAN relaxation of the glass in our DFT code, 6 runs (124 atoms): 239 to 608 s each on 16 vCPUs (Intel Xeon).", "levels of the glass in our DFT code, once with HSE06 and twice with dielectric-dependent PBE0, 6 runs (124 atoms): 340 to 691 s each on 16 vCPUs (Intel Xeon).", "melt and quench of the insulator on the channel with PET-MAD, 10 runs (304 atoms): 1,452 to 1,900 s each on 16 vCPUs (AMD EPYC).", "r²SCAN relaxation of the stack in our DFT code, 10 runs (394 atoms): 352 to 1,134 s each on 16 vCPUs (Intel Xeon)."]}